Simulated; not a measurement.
{"formula": "Sn7SBr12", "space_group": "R-3", "property": "relaxed structure and formation energy", "method": {"name": "r²SCAN+rVV10", "program": "our DFT code"}, "notes": ["A learned potential took the relaxation's first steps, and DFT finished it. No distortion of lower symmetry was looked for, except any that an order of spins or orbitals brings, so the crystal may be unstable against one.", "The values with spin–orbit coupling rest on a further run, with no atom moved. All the others leave it out. In our tests on six compounds, our DFT code and VASP differed by 0.01 eV per atom on average in the coupling's effect on the formation energy.", "The hull is built from a list of measured and predicted phases of these elements, in the same method. Most of those were relaxed by a learned potential and then loosely by DFT, which in a few left the potential's cell as it was.", "A label such as Sn1 counts that element's sites, in the structure's order.", "Our list of phases has no other structure of this formula, so none was compared.", "The gap of a halide in r²SCAN+rVV10 is typically 25 to 35% too narrow, by our tests."], "values": {"formation_energy_eV_per_atom": -0.731, "energy_above_hull_meV_per_atom": 70, "cohesive_energy_eV_per_atom": 2.99, "band_gap_eV": 1.63, "gap_is_direct": true, "least_direct_gap_eV": 1.63, "density_g_per_cm3": 4.45, "volume_Å3_per_atom": 33.96, "magnetic_order": "none", "formation_energy_with_spin_orbit_eV_per_atom": -0.719, "band_gap_with_spin_orbit_eV": 1.56, "least_direct_gap_with_spin_orbit_eV": 1.56, "dimensions_of_bonding": 3, "is_polar": false, "nearest_neighbours_Å": {"Sn–Br": 2.91, "Sn–S": 2.95}, "neighbours": {"Sn1": "6 Br at 2.99 Å [SnBr₆ octahedron]", "Sn2": "5 Br at 2.91 to 3.05 Å and 1 S at 2.95 Å [SnBr₅S octahedron]", "S": "6 Sn at 2.95 Å", "Br1": "3 Sn (1 at 2.91, 1 at 2.95 and 1 at 2.99 Å)", "Br2": "3 Sn (1 at 2.93, 1 at 2.99 and 1 at 3.05 Å)"}, "lowest_mixture_of_other_formulas": [{"formula": "SnBr2", "space_group": "Pnma", "share_of_atoms": 0.9, "formation_energy_eV_per_atom": -0.832, "structure_is_from": "the Materials Project"}, {"formula": "SnS", "space_group": "Pnma", "share_of_atoms": 0.1, "formation_energy_eV_per_atom": -0.522, "structure_is_from": "the Materials Project"}], "energy_above_that_mixture_meV_per_atom": 70}, "structure": {"cell": {"a": 15.024, "c": 10.425}, "sites": [["Sn", "3a", 0, 0, 0], ["Sn", "18f", 0.0513, 0.1793, 0.3364], ["S", "3b", 0, 0, 0.5], ["Br", "18f", 0.0261, 0.592, 0.1579], ["Br", "18f", 0.0455, 0.1793, 0.8323]], "relaxed_in": "r²SCAN+rVV10", "before_relaxation": {"source": "a calculated one from the Alexandria database", "space_group": "R-3", "cell": {"a": 15.449, "c": 10.758}, "sites": [["Sn", "3a", 0, 0, 0], ["Sn", "18f", 0.0497, 0.1785, 0.3395], ["S", "3b", 0, 0, 0.5], ["Br", "18f", 0.0293, 0.5913, 0.1484], ["Br", "18f", 0.0382, 0.1698, 0.8273]]}}, "notes_on_the_results": {"notes": ["Through its 6 Br, Sn1 shares edges with 6 Sn. Through its 1 S and 5 Br, Sn2 shares edges with 6 Sn, and corners with 3 Sn (Sn–S/Br–Sn 178 to 180°).", "The formation energy is relative to grey Sn, orthorhombic S₈ and solid Br₂.", "No moments survive from a start with parallel spins.", "The band gap is direct, at the zone-boundary point k = (0, 1, 0.5). Here k is in the reciprocal axes of the conventional cell."], "on_the_method": {"known_error": "On compounds with a large volume per atom in our tests, it missed measured formation enthalpies by 0.06 eV per atom and volumes by 1.7% on average. Its competing phases and elements may have used any of our builds. Put on one zero, their energies agreed within 0.13 meV per atom in nine of ten, but about one magnetic run in fifty ended in another state."}}, "run_times": {"relaxation_and_ground_state": ["The learned potential PET-MAD, first guess at the structure, which DFT may not use (20 atoms): 7 s on 4 vCPUs (AMD EPYC).", "Our DFT code, r²SCAN+rVV10 single point (20 atoms, 3×3×3 k-mesh, spin-polarised): 9 s on 16 vCPUs (Intel Xeon).", "Our DFT code, r²SCAN+rVV10 single point (20 atoms, 3×3×3 k-mesh): 14 s on 4 vCPUs (Intel Xeon).", "Our DFT code, r²SCAN+rVV10 relaxation, 2 runs (20 atoms): 10 s (4×4×4 k-mesh, 2 steps) and 19 s (3×3×3 k-mesh, 10 steps) on 16 vCPUs (Intel Xeon).", "Our DFT code, r²SCAN+rVV10 single point with band energies, 2 runs (20 atoms, 3×3×3 k-mesh): 5 s (bands at 22 k-points) and 10 s (bands at 39 k-points) on 16 vCPUs.", "Our DFT code, r²SCAN+rVV10+SOC single point with band energies (20 atoms, 3×3×3 k-mesh, bands at 8 k-points): 15 s on 16 vCPUs (Intel Xeon).", "Together these used 20 vCPU-minutes."]}}